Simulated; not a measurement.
{"formula": "SrPb2(BO3)2", "space_group": "P-3", "property": "Bader charges", "method": {"name": "r²SCAN+rVV10, with Bader's analysis of the density", "program": "our DFT code", "known_error": "In our tests on over 100 crystals, our DFT code's and VASP's mean charges of an element differed by 0.01 e in the median, and by about 0.3 e at most, in perchlorates, where our DFT code's match a calculation with all the electrons."}, "notes": ["A Bader charge is not an oxidation state: in a salt it's usually smaller, and in an alloy it also counts how the atoms share the space.", "Our own script averages the atoms' charges, and gives any maximum of the density on a bond between two like atoms of a non-metal or metalloid to those atoms.", "The values leave out spin–orbit coupling.", "The remaining notes are on the crystal's structure and ground state.", "The gap in r²SCAN+rVV10 is typically 20 to 30% too narrow, by our tests."], "structure": {"cell": {"a": 5.104, "c": 8.218}, "sites": [["Sr", "1a", 0, 0, 0], ["Pb", "2d", "1/3", "2/3", 0.3413], ["B", "2d", "1/3", "2/3", 0.8045], ["O", "6g", 0.0572, 0.4035, 0.8064]], "relaxed_in": "r²SCAN+rVV10", "starting_structure": "a calculated one from the Alexandria database"}, "values": {"mean_charges_e": {"Sr": 1.69, "Pb": 1.29, "B": 2.4, "O": -1.51}, "mean_basin_volumes_Å3": {"Sr": 16.9, "Pb": 29.4, "B": 1.7, "O": 17.1}}, "ground_state": {"method": "r²SCAN+rVV10", "program": "our DFT code", "energy_above_hull_meV_per_atom": 38, "magnetic_order": "none"}, "notes_on_the_results": {"notes": ["The basins leave out 2% of the cell, where the density is under 0.001 electrons per bohr³."]}, "run_times": {"this_property": ["Our DFT code, r²SCAN+rVV10 single point with Bader charges (11 atoms, 243 k-points): 26 s on 4 vCPUs (Intel Xeon)."]}}